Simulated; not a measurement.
{"step": "RhI2* → RhI* + I*", "face": "Rh(111)", "about": "Part of a network of reactions for the thermal atomic layer deposition of Rh on itself. The slab was cut from the crystal at rev-vdW-DF2's lattice (a = 3.811 Å), and is 6.6 Å thick, with its lowest 50% of atoms held. In rev-vdW-DF2's tests of this slab with Cl, CO and an adatom, a finer k-mesh than the energies' moved an energy of adsorption by up to 0.01 eV (0.6%), a wider cell (where the site was the same) by 0.04 eV (2.1%), and more held layers by 0.06 eV (3.0%), where the percentages are of those energies' mean size. The clean slab has no moment in rev-vdW-DF2, but r²SCAN+rVV10 has a magnetic state that is 3 meV an atom lower, which isn't used.", "method": "Plane-wave PAW DFT in our DFT code. rev-vdW-DF2 made the structures and vibrations, from starts that learned potentials proposed, and r²SCAN+rVV10, optB88-vdW and RPBE are single points on those structures. optB88-vdW is close kin to rev-vdW-DF2, so their agreement shows little, and RPBE has no dispersion, so it binds large fragments too weakly. A star marks what is adsorbed. Each fragment is alone in its cell on a clean face, where a film that grows is crowded and rough. Energies are electronic, with no zero-point energy unless they say so. The slab is Rh64, with its lowest 32 atoms held, in a cell of 1.01 nm² by 22.5 Å, with a dipole correction. Its k-mesh is 2×2 shifted for structures and 3×3 shifted for energies, which are extrapolated from a Gaussian smearing of 0.2 eV. Each energy had a search for lower electronic states. rev-vdW-DF2's also tested for a magnet, and the other methods have spin only where it found one. Wavenumbers are with the slab held still, so by the reduced mass the stretch of a bond to one of its atoms is too low, by up to about half where that atom is much the lighter. Reactants and products are each at their lowest found, and apart, from runs that aren't among those timed here. Atoms count as bonded within 1.22 times the sum of their covalent radii plus 0.1 Å, and hollows of different stacking aren't told apart.", "search": "The learned potential PET-MAD began 18 scans and 40 guesses with the bonds half made, and refined the lowest, which it also tried at 24 other places. Another learned potential climbed from 32 copies of the lowest tops. DFT tried 4 of the lowest paths, and a lower one may exist. Moves between sites and conformers are taken to be faster than the step. One calculator jumped between all these structures, which is the likely cause of any warning on its trajectory's energy.", "known_errors": ["Against 15 barriers of small molecules on Ru, Rh, Ir and NiAl, derived from measurements (three are those of functionals that match molecular beams, one of them RPBE), the mean absolute error was 0.41 eV (46% of the mean size) in rev-vdW-DF2, 0.50 (55%) in r²SCAN+rVV10, 0.35 (39%) in optB88-vdW and 0.16 (18%) in RPBE. On average rev-vdW-DF2 put the 7 from the gas 0.56 eV (77%) too low, the 5 splittings on the surface 0.29 eV (31%) too low and the 3 recombinations 0.28 eV (22%) too high. In rev-vdW-DF2, 29 differences between them of over 0.2 eV (0.87 on average) were 58% off, and 86% had the right sign. So rev-vdW-DF2 missed our pass mark (0.2 eV and 25%, with differences under 50% off and 85% right in sign). RPBE met it. Trends between faces are barely tested. No measured case had a halogen, a precursor or a large ligand, or was on Mo or a silicide.", "In all 26 whole reactions that were checked against tabulated enthalpies (of metal halides, carbonyls and RuO₄), all four methods put the way from the gaseous precursor to the film too far uphill, by a mean 1.6 to 1.9 eV a molecule (47% to 57% of the mean size). Their spread doesn't show this error, and how it's shared among the steps is unknown.", "A random 162 steps were searched again on PET-MAD alone, about three times as hard and from another seed. In rev-vdW-DF2 its top was over 0.1 eV lower (about 14% of a typical barrier) in 24, and that much higher in 11. Only 10 of the lower ones were converged saddles that lead to the products, and those were at most 0.5 eV lower.", "As a test of the program alone, VASP made r²SCAN+rVV10 single points on the same structures for 1099 steps of smaller fragments without spin. Its barriers differed from our DFT code's by a mean 0.004 eV (0.6% of their mean size), and by at most 0.03."], "outcome": "The top is a saddle that was converged on DFT's forces, with a negative curvature along its mode. DFT relaxations from its two sides gave the structures before and after it. Those could stop at 0.05 eV/Å, so either may be a shelf and no true minimum.", "top_above_the_reactants_eV": {"rev-vdW-DF2": 0.36, "r²SCAN+rVV10": 0.38, "optB88-vdW": 0.33, "RPBE": 0.32, "range": "0.06 eV, 17% of their mean size (0.05 eV without RPBE)"}, "reaction_energy_eV": {"rev-vdW-DF2": 0.26, "r²SCAN+rVV10": 0.29, "optB88-vdW": 0.26, "RPBE": 0.23, "range": "0.06 eV, 23% of their mean size (0.03 eV without RPBE)", "signs": "agree"}, "rates": {"about": "By transition-state theory, at kT/h over the highest in free energy of the top and the two sides, with no tunnelling, diffusion or count of equivalent paths. Where two fragments meet, a constant is per site, and is to be multiplied by both coverages. The adsorbate's atoms vibrate harmonically on a rigid slab, with imaginary modes and those under 50 cm⁻¹ raised to that, which understates the entropy of what is loosely bound.", "°C": [200, 300, 400], "forward": {"rev-vdW-DF2_zero_point_change_to_the_top_eV": -0.01, "rev-vdW-DF2_prefactor_over_the_top_at_300_°C_per_s": "2.8e+12", "log10_rate_constant_per_s": {"rev-vdW-DF2": [8.7, 9.3, 9.8], "r²SCAN+rVV10": [8.4, 9.1, 9.6], "optB88-vdW": [9.0, 9.6, 10.0], "RPBE": [9.1, 9.7, 10.1], "range": [0.7, 0.6, 0.5], "range_without_RPBE": [0.6, 0.5, 0.4]}}, "backward": {"rev-vdW-DF2_zero_point_change_to_the_top_eV": -0.01, "rev-vdW-DF2_prefactor_over_the_top_at_300_°C_per_s": "2.6e+12", "log10_rate_constant_per_s": {"rev-vdW-DF2": [11.4, 11.6, 11.8], "r²SCAN+rVV10": [11.5, 11.7, 11.8], "optB88-vdW": [11.7, 11.9, 12.0], "RPBE": [11.5, 11.7, 11.8], "range": [0.3, 0.3, 0.2], "range_without_RPBE": [0.3, 0.3, 0.2]}}}, "in_rev-vdW-DF2": {"apart": {"RhI2*": "Rh to 3 Rh; I to 3 Rh (×2)", "RhI*": "Rh to 3 Rh; I to 3 Rh", "I*": "I to 3 Rh"}, "along_the_path": {"before": {"eV_against_the_top_on_the_structures_mesh": -0.06, "parting_Rh1–I3_Å": 2.72, "bonded": "Rh to 3 Rh; I to 3 Rh (×2)"}, "top": {"eV_against_the_top_on_the_structures_mesh": 0.0, "parting_Rh1–I3_Å": 3.41, "bonded": "Rh to 3 Rh; I to 3 Rh (×2)"}, "after": {"eV_against_the_top_on_the_structures_mesh": -0.07, "parting_Rh1–I3_Å": 4.3, "bonded": "Rh to 3 Rh; I to 3 Rh (×2)"}}, "at_the_top": {"bonds_to_the_slab_Å": {"Rh1–Rh(s)": [2.44, 2.56, 2.76], "I2–Rh(s)": [2.66, 2.77, 3.22], "I3–Rh(s)": [2.6, 2.72, 2.73]}, "own_bonds_Å": {"Rh1–I2": 2.63}, "bader_charge_e": -0.04, "bader_charges_e": {"Rh1": 0.02, "I2": -0.02, "I3": -0.03}, "work_function_eV": {"clean": 5.43, "with_it": 4.7}, "d_band_centre_of_the_bonded_atoms_when_clean_eV": -1.77, "largest_move_of_a_slab_atom_Å": 0.1, "wavenumbers_cm-1": "18 52 55 60 77 102 129 142 170", "structure_Å": "Rh1 0.00 0.00 2.02; I2 -1.01 -2.40 2.40; I3 0.16 3.40 2.20; Rh(s) 1.58 -0.36 0.04; Rh(s) 0.19 1.93 0.05; Rh(s) -1.23 -0.33 -0.06; Rh(s) -2.52 -2.66 0.09; Rh(s) 0.22 -2.70 0.05; Rh(s) -1.21 4.34 0.05; Rh(s) 1.56 4.33 0.05"}}, "doubts": ["Some of these results are doubtful; see the notes after them."], "notes_on_the_results": {"doubts": ["On a rigid slab the saddle has no imaginary mode, so its lowest one is left out of the rates."]}, "run_times": ["a search for a fragment's poses with the learned potential PET-MAD (67 atoms): 356 s on 16 vCPUs (AMD EPYC).", "a search for a step's saddles with the learned potential PET-MAD (67 atoms): 424 s on 16 vCPUs (AMD EPYC).", "rev-vdW-DF2 search for a saddle and its ends in our DFT code, with the learned potential PET-MAD choosing the steps, 2 runs (67 atoms): 422 to 684 s each on 16 vCPUs (AMD EPYC).", "rev-vdW-DF2 relaxation of a slab in our DFT code (64 atoms): 27 s on 16 vCPUs (AMD EPYC).", "rev-vdW-DF2 single point on a slab in our DFT code, with a search for lower electronic states, 3 runs (64 to 67 atoms): 21 to 295 s each on 16 vCPUs (AMD EPYC).", "r²SCAN+rVV10 single point on a slab in our DFT code, with a search for lower electronic states, 2 runs (64 to 67 atoms): 103 to 175 s each on 16 vCPUs (AMD EPYC).", "optB88-vdW single point on a slab in our DFT code, with a search for lower electronic states, 2 runs (64 to 67 atoms): 43 to 66 s each on 16 vCPUs (AMD EPYC).", "RPBE single point on a slab in our DFT code, with a search for lower electronic states, 2 runs (64 to 67 atoms): 26 to 49 s each on 16 vCPUs (AMD EPYC).", "searches for saddles and their ends with a learned potential, and not DFT (67 atoms): 7 s on one shared H100.", "rev-vdW-DF2 force constants of an adsorbate by finite differences in our DFT code (67 atoms): 281 s on 16 vCPUs (AMD EPYC)."]}